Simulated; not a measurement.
{"formula": "TiNb(PO4)3", "space_group": "R3c", "property": "spin–orbit splittings at the band edges", "method": {"name": "r²SCAN with spin–orbit coupling", "program": "dft", "known_error": "In our tests on 11 semiconductors with no atom heavier than tellurium, r²SCAN's split-off energies were typically 5% under the measured ones (in Carrier and Wei, arXiv:cond-mat/0403409), while its gaps are usually too narrow, and its spin splittings have had only one test against measurement (Sakano et al., arXiv:1205.3005)."}, "notes": ["The bands, and so the gap, were made self-consistent with spin–orbit coupling, with no atom moved.", "Coordinates of k are in the reciprocal axes of the conventional cell.", "The remaining notes are on the crystal's structure and ground state.", "In a wide-gap oxide of Ti, V, Nb, Ta, Mo or W, the gap in r²SCAN is typically 0 to 15% below the measured edge of absorption, by our tests."], "values": {"r²SCAN_gap_without_the_coupling_eV": 3.35, "r²SCAN_gap_with_the_coupling_eV": 3.35, "valence_top_at": "Γ", "conduction_bottom_at": "near k = (0.25, 0, 0.25)", "valence_spin_splitting_meV": 0, "valence_spin_splitting_coefficient_α_eV_Å": "under 0.05", "conduction_spin_splitting_meV": 5}, "structure": {"cell": {"a": 8.625, "c": 22.028}, "sites": [["Ti", "6a", 0, 0, 0.0001], ["Nb", "6a", 0, 0, 0.2186], ["P", "18b", 0.0078, 0.2852, 0.1079], ["O", "18b", 0.0283, 0.2015, 0.7666], ["O", "18b", 0.0336, 0.1981, 0.0522], ["O", "18b", 0.1647, 0.4705, 0.8313], ["O", "18b", 0.1697, 0.4694, 0.1175]], "relaxed_in": "r²SCAN", "starting_structure": "a calculated one from the Materials Project"}, "ground_state": {"method": "r²SCAN", "program": "dft", "energy_above_hull_meV_per_atom": 0, "magnetic_order": "none"}, "notes_on_the_results": {"notes": ["Without the coupling, the valence edge at Γ has three levels within 60 meV. With it, the second pair of levels there lies 54 meV lower than the first, and the third 69 meV lower. The closest fit to one threefold level has a split-off energy of 19 meV. That doesn't count as a value, since unrelated levels can fit so small an energy by chance.", "Without the coupling, the conduction edge isn't a threefold level that lies clear of the other bands, so it gets no split-off energy.", "Spins at the valence edge: the band's two branches lie within 1 meV of each other. Near Γ they have no splitting that is linear in k, or one with a coefficient under 0.05 eV Å. The fit gives about 0.020, which is too small to be resolved here.", "Spins at the conduction edge: the band's two branches lie 5.2 meV apart. The edge is a valley away from the k-points at which time reversal makes them meet, so it has no linear coefficient."]}, "run_times": {"this_property": ["r²SCAN+SOC single point with band energies (34 atoms, 25 k-points, with a search for the band edges over many further k-points): 86 s on 16 vCPUs (AMD EPYC)."]}}